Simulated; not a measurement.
{"title": "HF breaking the Si–N back bond of (*N)₃Si(NH₂), on β-Si₃N₄(10-10) with 4.5 NH₂ and 4.5 NH per nm²", "sort": "cleavage of a back bond", "process": "chemical etching, by neutral molecules or atoms in a vacuum, with no ions, light or solvent", "equation": "(*N)₃Si(NH₂) + HF(g) → (*N)₂SiF(NH₂) + *NH", "notation": "A star marks an atom that is bound to the rest of the solid, a dot a dangling bond, and (g) one molecule or atom in the gas.", "surface": "β-Si₃N₄(10-10) with 4.5 NH₂ and 4.5 NH per nm².", "molecules": ["HF, hydrogen fluoride"], "series": [{"series": "A molecule breaks one of a surface atom's bonds (the proton's relay: none; the surface: β-Si₃N₄(10-10) with 4.5 NH₂ and 4.5 NH per nm²; the site: 1; the bond: to *N (a back bond); the atom's end groups: (NH₂); the atom's bonds to the solid: 3)", "what_changes": "the etchant", "here": "HF"}, {"series": "A molecule breaks one of a surface atom's bonds (the etchant: HF; the surface: β-Si₃N₄(10-10) with 4.5 NH₂ and 4.5 NH per nm²; the site: 1; the bond: to *N (a back bond); the atom's end groups: (NH₂); the atom's bonds to the solid: 3)", "what_changes": "the proton's relay", "here": "none"}, {"series": "A molecule breaks one of a surface atom's bonds (the etchant: HF; the proton's relay: none; the surface: β-Si₃N₄(10-10) with 4.5 NH₂ and 4.5 NH per nm²; the site: 1; the bond: to *N (a back bond); the atom's bonds to the solid: 3)", "what_changes": "the atom's end groups", "here": "(NH₂)"}, {"series": "A molecule breaks one of a surface atom's bonds (the etchant: HF; the proton's relay: none; the atom's end groups: (NH₂); the atom's bonds to the solid: 3; the kind of bond: one to the solid)", "what_changes": "the surface and its site, and where an atom has unlike bonds the one that breaks", "here": "β-Si₃N₄(10-10) with 4.5 NH₂ and 4.5 NH per nm²; site 1; (*N)₃Si(NH₂); bond to *N (a back bond)"}], "method": {"slab": "The slab was cut from the bulk crystal, with six planes of Si. Its lowest layers are held at the bulk's places, and their cut bonds are capped with H. Its top was annealed with the learned potential PET-MAD-S 1.6, and r²SCAN+rVV10 then chose among several forms. For this record DFT relaxed all but the 48 held atoms of the slab's 120 (Si₃₆N₅₄H₃₀), in a periodic cell of 11.56 by 11.56 Å at 98° (1.32 nm²) that is 25 Å high. The cell's sides and the held atoms' places were set beforehand, with our DFT code, another plane-wave PAW code.", "dft": "Plane-wave PAW DFT in VASP 6.6.1, with a cutoff of 500 eV, the Γ point alone, Gaussian smearing of 0.01 eV and a dipole correction. Each gas is one molecule in a box, at the same cutoff. The PAW datasets are VASP's F_GW_new, H_GW, N_GW_new and Si, whose projectors are applied in real space on slabs. Structures were converged on r²SCAN+rVV10's own forces, to 0.03 eV/Å unless a doubt says otherwise, by our optimiser, in which a learned potential only chooses the next point. Each energy is then a single point from a fresh start, with its total moment held at a whole number. Where a closed shell on a slab had orbitals that polarise easily, or a narrow gap, a start with opposed moments was tried too, and a triplet if that won, if the gap was narrow or, in r²SCAN+rVV10, if one atom had filled and empty levels close together. A molecule with a small gap was tried at other total moments. Other methods began from r²SCAN+rVV10's moments, and on a slab kept an open shell's total. The lowest state is given, and that search can miss a lower one. The values in HSE06-D3(BJ), rev-vdW-DF2 and RPBE are such single points on r²SCAN+rVV10's structures, and not those methods' own minima or saddles. RPBE has no dispersion term, so can put a state that dispersion binds, as it does a large adsorbed molecule, far too high. Short launches in RPBE start each run, seed its spins, and print the charges of r²SCAN+rVV10's orbitals, which they then hold still. Their energies and forces, of which VASP can warn, aren't used. HSE06's exact exchange is on VASP's coarser grid (PRECFOCK = Fast), which by an estimate puts about 1% of such cases off by 0.02 to 0.05 eV, or over 10% of a small value.", "search": "Paths were searched with the potential PET-MAD (PET-MAD-S 1.6, learned from r²SCAN without spin), with D3(BJ) added. From 3 choices of reacting atoms it relaxed 156 poses with the bonds half made, tried to climb from 8 of them to saddles, and drove the bonds from 16 other starts, and found 13 paths, repeats included. 6 of the lowest paths were then tried in DFT. The record gives one that runs downhill from the gas if there is one, and otherwise the lowest, preferring those without side reactions. Each saddle has a negative curvature in DFT, and was followed down on both sides. A lower path, or another reaction altogether, may exist. Any barrier between the gas and the path's start wasn't searched for in DFT. Beside those counts, a second search from 23 new starts, with another learned potential, offered DFT two further paths. The lowest product was also sought by a second search, from new starts. Adsorbed forms were then sought again, by 114 relaxations on PET-MAD, this time also keeping those in which a proton passes to a base. Some began on the nearby NH₂ groups, which was only tried for hydrogen halides. DFT relaxed none of the new forms.", "clusters": "A value “on a cluster” is the slab's in HSE06-D3(BJ), plus the named method's less HSE06-D3(BJ)'s on H13FN4Si3, which is cut from each structure around the reacting atoms, with H on its 10 cut bonds. A gas is its own cluster. Those runs are PySCF's, all-electron and scalar-relativistic (X2C), with density fitting and no counterpoise correction. The functionals are in x2c-TZVPPall with added diffuse functions, and the VV10 and rVV10 terms are evaluated on densities that were converged without them. CCSD(T) is on restricted Hartree–Fock orbitals in x2c-TZVPPall, with a frozen core, and without the empty natural orbitals that MP2 and HSE06 hardly fill. MP2 adds those orbitals and the step to x2c-QZVPPall with diffuse functions, without extrapolating. Whatever the cluster leaves out, such as most of a molecule's binding by dispersion, stays the hybrid's. As a test of the cut, the change from r²SCAN+rVV10 to HSE06-D3(BJ) in the barrier differs by 0.03 eV between cluster and slab, or 2% of that value. In six steps of deposition, ωB97M-V's values on a cluster lay a mean 0.07 eV (6%) from its values on the whole slab in our DFT code, mostly binding more, and 0.19 eV (25%) for one adsorption.", "zero_point_terms": "They are harmonic, from the vibrations of 11 atoms at and around the reacting bonds, with all the others held. DFT's are from central differences of 0.03 Å, which soften the turning of an X–H, so that a free H₂'s or HF's reads up to about 200i cm⁻¹. "}, "known_errors": ["Where 17 saddles from the same search were set against experiments, mostly for small molecules on silicon and metals, r²SCAN+rVV10's energy from the gas was off by 0.38 eV on average (70% of their mean size), and too low in 16. Against seven measured activation energies of eliminations from silanes, halodisilanes and germanes in the gas, r²SCAN+rVV10 with zero-point terms was off by 0.18 eV on average (8%), and missed our mark on the changes between like reactions (0.28 eV off, or about 100% of their mean size). On those molecules ωB97M-V (7%) and CCSD(T) (5%) met our marks. The highest step of one atom's removal didn't predict the measured activation energies of eight whole etches of Si and SiO₂, and missed our mark. Three of those, all by halogens or their atoms, had a stage for which no path to a stable product was found, and the other five were off by 0.8 eV on average (about 80%). These checks, and any counts of repeated searches, are from calculations in our DFT code, another code. The quickest 26 of 28 steps that were searched afresh in both codes had the same sort of outcome, though in one a search found only a part of the path. Their r²SCAN+rVV10 barriers and other energies differed by a mean 0.018 eV (under 2%), and by at most 0.05 eV but for two reaction energies (0.13 and 0.28 eV), whose searches probably found different products. The other 2 weren't compared.", "In a random 44 steps with a whole barrier, a harder search from another seed moved that by a mean 0.04 eV (3%), and lowered no highest saddle by over 0.05 eV, but in two it found only a barrier 0.3 or 0.5 eV (5 or 48%) higher. Of eight with a partial or stray path, it lowered one by 1.05 eV (75% of those barriers' mean). Of 11 with no barrier, it gave a saddle in one. ", "Energies are electronic ones, extrapolated to no smearing, with no zero-point, thermal or entropy terms and no spin–orbit coupling. They hold for this slab and coverage, and the slab's size wasn't varied for this case.", "A lower adsorbed form may still lie nearby. "], "doubts": ["Some of these results are doubtful; see the notes after them."], "reacting_bonds": {"mechanism_searched": "The reacting Si atom gains F, and the N atom from which it parts gains H.", "site_and_mechanism": "directly", "bonds_to_form": ["Si79–F121", "N65–H122"], "bonds_to_break": ["F121–H122", "Si79–N65"]}, "outcome": "One saddle was found on the path.", "values": [{"quantity": "barrier", "definition": "The energy of the saddle less that of the adsorbed complex. The path itself starts 0.53 eV above the latter, and no barrier between those two was calculated.", "eV": {"r²SCAN+rVV10": 1.7, "CCSD(T) on a cluster": 1.96, "HSE06-D3(BJ)": 1.82, "rev-vdW-DF2": 1.6, "RPBE": 1.67, "ωB97M-V on a cluster": 1.83}, "agreement": "The slab's 3 methods with dispersion span 0.22 eV, or 13% of r²SCAN+rVV10's value.", "zero_point_term_to_add_eV": {"r²SCAN+rVV10": 0.0}}, {"quantity": "saddle's energy from the gas", "definition": "The energy of the saddle less that of the reactants apart. It's negative where the saddle lies below the gas's level.", "eV": {"r²SCAN+rVV10": 0.83, "CCSD(T) on a cluster": 1.14, "HSE06-D3(BJ)": 0.99, "rev-vdW-DF2": 0.76, "RPBE": 1.17, "ωB97M-V on a cluster": 0.99}, "agreement": "The slab's 3 methods with dispersion agree on the sign, and span 0.23 eV, or 28% of r²SCAN+rVV10's value. RPBE, without dispersion, has the same sign as r²SCAN+rVV10.", "zero_point_term_to_add_eV": {"r²SCAN+rVV10": 0.05}}, {"quantity": "reverse barrier", "definition": "The energy of the saddle less that of the path's end.", "eV": {"r²SCAN+rVV10": 1.42, "CCSD(T) on a cluster": 1.54, "HSE06-D3(BJ)": 1.37, "rev-vdW-DF2": 1.24, "RPBE": 1.35, "ωB97M-V on a cluster": 1.44}, "agreement": "The slab's 3 methods with dispersion span 0.18 eV, or 13% of r²SCAN+rVV10's value.", "zero_point_term_to_add_eV": {"r²SCAN+rVV10": -0.06}}, {"quantity": "adsorption energy", "definition": "The energy of the adsorbed complex less that of the reactants apart. It's negative where the gas binds, before it reacts. Only places near the reacting sites were searched.", "eV": {"r²SCAN+rVV10": -0.88, "CCSD(T) on a cluster": -0.81, "HSE06-D3(BJ)": -0.83, "rev-vdW-DF2": -0.84, "RPBE": -0.5, "ωB97M-V on a cluster": -0.85}, "agreement": "The slab's 3 methods with dispersion agree on the sign, and span 0.05 eV, or 6% of r²SCAN+rVV10's value. RPBE, without dispersion, has the same sign as r²SCAN+rVV10.", "zero_point_term_to_add_eV": {"r²SCAN+rVV10": 0.06}}, {"quantity": "reaction energy", "definition": "The energy of the path's end less that of the reactants apart. It's negative where the step releases energy. The product is the minimum in which this path ends, and may not be the lowest.", "eV": {"r²SCAN+rVV10": -0.6, "CCSD(T) on a cluster": -0.4, "HSE06-D3(BJ)": -0.39, "rev-vdW-DF2": -0.48, "RPBE": -0.17, "ωB97M-V on a cluster": -0.45}, "agreement": "The slab's 3 methods with dispersion agree on the sign, and span 0.21 eV, or 35% of r²SCAN+rVV10's value. RPBE, without dispersion, has the same sign as r²SCAN+rVV10.", "zero_point_term_to_add_eV": {"r²SCAN+rVV10": 0.11}}, {"quantity": "reaction energy to the lowest product found", "definition": "The same equation's energy, to the lowest product of a separate search over sites and conformers, which a learned potential proposed and DFT relaxed. No path to that product was calculated. This case's series take this value. Its route or site: directly. In it N65 is bonded to H122, Si59 and Si58; Si79 is bonded to F121, N103, N67 and N69; F121 is bonded to Si79; H122 is bonded to N65.", "eV": {"r²SCAN+rVV10": -0.85, "HSE06-D3(BJ)": -0.63, "rev-vdW-DF2": -0.77, "RPBE": -0.45}, "agreement": "The slab's 3 methods with dispersion agree on the sign, and span 0.22 eV, or 26% of r²SCAN+rVV10's value. RPBE, without dispersion, has the same sign as r²SCAN+rVV10."}], "rate_constants": {"about": "log₁₀ of rates in s⁻¹ over one saddle at one site, by harmonic transition-state theory. Each takes its method's energies, and r²SCAN+rVV10's quantum vibrations of the atoms that the zero-point terms cover, with those under 50 cm⁻¹ raised to that. The spread is that of the methods with dispersion. It isn't the whole error, since tunnelling, other paths, anharmonic motion and the other atoms' entropy are left out. None is given where a barrier is too low for the theory, or from a molecule that the method binds by under 3kT. They haven't been checked against measurements, and aren't rates of growth or etching.", "tables": [{"of": "From the gas over the saddle. It's for a free site and an ideal gas at 1 Torr, and holds while adsorbed molecules mostly desorb again. None is given where they would mostly fill the site.", "rates": [{"celsius": 250, "log10_per_second": {"r²SCAN+rVV10": -5.8, "CCSD(T) on a cluster": -8.8, "HSE06-D3(BJ)": -7.3, "rev-vdW-DF2": -5.2, "RPBE": -9.1, "ωB97M-V on a cluster": -7.3}, "spread_in_decades": 3.6}, {"celsius": 600, "log10_per_second": {"r²SCAN+rVV10": -2.4, "CCSD(T) on a cluster": -4.2, "HSE06-D3(BJ)": -3.3, "rev-vdW-DF2": -2.0, "RPBE": -4.4, "ωB97M-V on a cluster": -3.3}, "spread_in_decades": 2.2}]}, {"of": "From the adsorbed complex over the saddle. The molecule can desorb instead, so this doesn't rank gases by how readily they react.", "rates": [{"celsius": 25, "log10_per_second": {"r²SCAN+rVV10": -16.3, "CCSD(T) on a cluster": -20.6, "HSE06-D3(BJ)": -18.2, "rev-vdW-DF2": -14.6, "RPBE": -15.7, "ωB97M-V on a cluster": -18.5}, "spread_in_decades": 6.0}, {"celsius": 250, "log10_per_second": {"r²SCAN+rVV10": -3.8, "CCSD(T) on a cluster": -6.2, "HSE06-D3(BJ)": -4.9, "rev-vdW-DF2": -2.8, "RPBE": -3.5, "ωB97M-V on a cluster": -5.0}, "spread_in_decades": 3.4}, {"celsius": 600, "log10_per_second": {"r²SCAN+rVV10": 2.8, "CCSD(T) on a cluster": 1.4, "HSE06-D3(BJ)": 2.2, "rev-vdW-DF2": 3.4, "RPBE": 3.0, "ωB97M-V on a cluster": 2.1}, "spread_in_decades": 2.0}]}, {"of": "Backwards from the path's end over the saddle.", "rates": [{"celsius": 25, "log10_per_second": {"r²SCAN+rVV10": -10.4, "CCSD(T) on a cluster": -12.4, "HSE06-D3(BJ)": -9.5, "rev-vdW-DF2": -7.4, "RPBE": -9.1, "ωB97M-V on a cluster": -10.7}, "spread_in_decades": 5.0}, {"celsius": 250, "log10_per_second": {"r²SCAN+rVV10": -0.4, "CCSD(T) on a cluster": -1.5, "HSE06-D3(BJ)": 0.1, "rev-vdW-DF2": 1.3, "RPBE": 0.3, "ωB97M-V on a cluster": -0.6}, "spread_in_decades": 2.8}, {"celsius": 600, "log10_per_second": {"r²SCAN+rVV10": 4.9, "CCSD(T) on a cluster": 4.2, "HSE06-D3(BJ)": 5.2, "rev-vdW-DF2": 5.9, "RPBE": 5.3, "ωB97M-V on a cluster": 4.8}, "spread_in_decades": 1.7}]}]}, "states": {"about": "All of these are r²SCAN+rVV10's, unless a key names another method. An atom's number is its place in the cell, and a bonded neighbour is any atom within about 1.3 times the sum of the covalent radii, which at a saddle can be a mere contact. Energies count from the surface before the step, with any arriving gas far away. An imaginary wavenumber is from DFT's curvature along a direction that the optimiser's model gave, so its size is roughly a lower limit. Stiff vibrations are the harmonic ones above 1300 cm⁻¹, of the atoms around the reacting bonds alone. A slab's gap and edges are those of the whole thin slab at its k-points, surface states and underside included, so they aren't the material's own. Where a molecule has no bound empty level, its LUMO is a state of its box. The dipole is the whole cell's, and is positive where its positive end is on top. Bader's charges are from VASP's smooth valence density, in basins that critic2 found, and in tests lay up to 0.23 e from those of our DFT code (about 6% of Si's, and 10% of H's). ", "in_order": [{"state": "the surface before the step", "is": "a minimum", "lengths_Å": {"Si79–N65": 1.73}, "stiff_vibrations_per_cm": [1589, 3428, 3531], "bonded_neighbours_Å": {"N65": "Si79 1.73, Si58 1.73, Si59 1.74", "Si79": "N103 1.73, N67 1.73, N65 1.73, N69 1.74"}, "bader_charges_e": {"N65": -2.32, "Si79": 3.09}, "gap_eV": {"r²SCAN+rVV10": 4.13, "HSE06-D3(BJ)": 4.67}, "band_edges_from_the_vacuum_eV": {"r²SCAN+rVV10": {"highest_filled": -4.84, "lowest_empty": -0.72}, "HSE06-D3(BJ)": {"highest_filled": -5.52, "lowest_empty": -0.85}}, "dipole_e_Å": 0.64}, {"state": "the arriving gas", "is": "a molecule of HF", "lengths_Å": {"F121–H122": 0.92}, "stiff_vibrations_per_cm": [4055], "bonded_neighbours_Å": {"F121": "H122 0.92", "H122": "F121 0.92"}, "bader_charges_e": {"F121": -0.77, "H122": 0.77}, "homo_lumo_gap_eV": {"r²SCAN+rVV10": 9.72, "HSE06-D3(BJ)": 10.73}}, {"state": "the adsorbed complex", "is": "a minimum off the path, the lowest that was found with the gas whole, which may lie at another site", "energy_eV": -0.88, "lengths_Å": {"F121–H122": 1.05, "H122–N104": 1.43, "H122–Si80": 2.48}, "stiff_vibrations_per_cm": [1592, 1808, 3429, 3516], "bonded_neighbours_Å": {"Si80": "N67 1.72, N68 1.73, N66 1.73, N104 1.75", "N104": "H116 1.02, H114 1.02, Si80 1.75", "F121": "H122 1.05", "H122": "F121 1.05"}, "bader_charges_e": {"Si80": 3.09, "N104": -1.69, "F121": -0.82, "H122": 0.69, "sum over the atoms from the gas": -0.14}, "gap_eV": {"r²SCAN+rVV10": 3.93, "HSE06-D3(BJ)": 4.52}, "dipole_e_Å": 0.62}, {"state": "the path's start", "is": "a minimum", "energy_eV": -0.35, "lengths_Å": {"Si79–F121": 3.42, "N65–H122": 1.71, "F121–H122": 0.97, "Si79–N65": 1.78}}, {"state": "the saddle", "is": "a saddle", "energy_eV": 0.83, "lengths_Å": {"Si79–F121": 2.32, "N65–H122": 1.09, "F121–H122": 1.44, "Si79–N65": 1.98}, "angles_deg": {"H122–F121–Si79": 67, "N65–Si79–F121": 66, "F121–H122–N65": 138, "Si79–N65–H122": 87}, "imaginary_wavenumber_per_cm": 227, "stiff_vibrations_per_cm": [1583, 2453, 3453, 3558], "bonded_neighbours_Å": {"N65": "H122 1.09, Si58 1.81, Si59 1.82, Si79 1.98", "Si79": "N67 1.72, N69 1.73, N103 1.73, N65 1.98", "F121": "none", "H122": "N65 1.09"}, "bader_charges_e": {"N65": -2.12, "Si79": 3.03, "F121": -0.82, "H122": 0.57, "sum over the atoms from the gas": -0.25}, "gap_eV": {"r²SCAN+rVV10": 4.17, "HSE06-D3(BJ)": 4.82}, "dipole_e_Å": 0.36}, {"state": "the path's end", "is": "a minimum", "energy_eV": -0.6, "lengths_Å": {"Si79–F121": 1.62, "N65–H122": 1.02, "F121–H122": 1.83, "Si79–N65": 2.98}, "stiff_vibrations_per_cm": [1547, 3471, 3507, 3607], "bonded_neighbours_Å": {"N65": "H122 1.02, Si59 1.71, Si58 1.71", "Si79": "F121 1.62, N103 1.71, N67 1.73, N69 1.74", "F121": "Si79 1.62", "H122": "N65 1.02"}, "bader_charges_e": {"N65": -2.01, "Si79": 3.12, "F121": -0.86, "H122": 0.47, "sum over the atoms from the gas": -0.39}, "gap_eV": {"r²SCAN+rVV10": 4.23, "HSE06-D3(BJ)": 4.84}, "dipole_e_Å": 0.52}]}, "structures": {"about": "Positions in Å of the reacting groups and the atoms that hold them, with the vacuum along +z. The minima and saddles are r²SCAN+rVV10's. The slab is periodic in its plane, so two bonded atoms may be printed a cell apart.", "the path's start": "Si58 -1.39 8.35 11.69; Si59 0.81 6.43 11.67; N65 0.24 7.98 12.30; N67 2.94 8.83 12.30; N69 0.75 10.76 12.33; Si79 1.36 9.25 12.88; N103 1.40 9.37 14.58; F121 -0.42 6.96 14.69; H122 -0.20 7.36 13.83", "the saddle": "Si58 -1.42 8.37 11.68; Si59 0.83 6.42 11.67; N65 0.23 8.01 12.32; N67 2.94 8.79 12.27; N69 0.71 10.72 12.25; Si79 1.49 9.37 13.01; N103 2.06 10.16 14.45; F121 0.68 7.92 14.63; H122 0.08 7.71 13.35", "the path's end": "Si58 -1.42 8.35 11.65; Si59 0.80 6.42 11.65; N65 0.17 7.94 12.13; N67 3.05 8.96 12.50; N69 0.88 10.83 12.51; Si79 1.97 9.89 13.49; N103 2.88 10.75 14.66; F121 1.08 8.95 14.46; H122 0.23 8.00 13.15"}, "notes_on_the_results": {"doubts": ["The path's start lies 0.53 eV above the adsorbed complex. No path up to it was converged, so a higher saddle may lie there."]}, "run_times": ["search for the lowest product with the learned potential PET-MAD and D3(BJ) (122 atoms): 781 s on 16 vCPUs (AMD EPYC).", "search for the step's paths with the learned potential PET-MAD and D3(BJ) (122 atoms): 4,519 s on 16 vCPUs (AMD EPYC).", "starts for a second search with the learned potential PET-MAD and D3(BJ) (122 atoms): 495 s on 8 vCPUs (AMD EPYC).", "searches for saddles and their ends with a learned potential, and not DFT (122 atoms): 136 s on one shared H100.", "single points on a second search's paths with the learned potential PET-MAD and D3(BJ) (122 atoms): 149 s on 4 vCPUs (AMD EPYC).", "first guesses at the step's saddles with the learned potential PET-MAD and D3(BJ) (122 atoms): 367 s on 16 vCPUs (AMD EPYC).", "relaxations with a learned potential, and not DFT (122 atoms): 41 s on one shared H100.", "checks of the proposed structures with the learned potential PET-MAD and D3(BJ) (122 atoms): 28 s on 8 vCPUs (Intel Xeon).", "search for adsorbed complexes with the learned potential PET-MAD and D3(BJ) (122 atoms): 1,118 s on 16 vCPUs (AMD EPYC).", "single points of a molecule or a capped cluster in HSE06-D3(BJ), ωB97M-V, r²SCAN+rVV10, in a triple-zeta basis, in PySCF, 5 runs (2 to 21 atoms): 10 to 194 s each on 8 vCPUs (AMD EPYC, Intel Xeon).", "CCSD(T) of a molecule or a capped cluster in a triple-zeta basis, with MP2 in a quadruple-zeta one, in PySCF, 4 runs (19 to 21 atoms): 315 to 602 s each on 16 vCPUs (AMD EPYC).", "CCSD(T) of a molecule or a capped cluster in a triple-zeta basis, with MP2 in a quadruple-zeta one, in PySCF (2 atoms): 10 s on 8 vCPUs (AMD EPYC)."]}